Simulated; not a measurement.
{"formula": "MgCr2O4", "space_group": "Cmcm", "property": "relaxed structure and ground state", "method": {"name": "HSEsol", "program": "dft", "in_general": "The crystal is relaxed with density functional theory in a plane-wave PAW code, using HSEsol, a hybrid of PBEsol with a quarter of exact exchange at short range, with spin. DFT starts from a learned potential's guess (PET-MAD or PET-OMat) where that lies near the starting structure, and from the starting structure too where the guess goes far. A few collinear magnetic orders are tried wherever a moment survives, and the relaxation keeps the starting symmetry unless such an order lowers it. All this is at 0 K, for perfectly ordered crystals, without zero-point energy, spin–orbit coupling, a Hubbard U or long-range dispersion forces. Here r²SCAN relaxes each crystal first and searches its magnetic orders. HSEsol then relaxes it again on a coarser k-mesh, and its energy is corrected to the usual mesh by the change that r²SCAN shows between the two. In HSE06, where we tested it, that leaves an error of about 2 meV per atom in an insulator, and up to 20 in a metal. Where both functionals give a crystal no moments and a gap of over 0.15 eV, and r²SCAN shows that the coarser mesh displaces its structure, that is corrected in the same way.", "caveats": ["HSEsol keeps HSE06's screening length, which HSE06's authors chose partly by its agreement with 13 solids' measured band gaps, and this crystal may have been among them."]}, "structure": {"cell": {"a": 2.82, "b": 9.399, "c": 9.575}, "sites": [["Mg", "4c", 0, 0.1128, 0.25], ["Cr", "8f", 0, 0.3676, 0.0711], ["O", "4a", 0, 0, 0], ["O", "4c", 0, 0.4611, 0.25], ["O", "8f", 0, 0.2711, 0.6137]], "relaxed_in": "HSEsol", "starting_structure": "a calculated one from the Materials Project", "before_relaxation": {"space_group": "Cmcm", "cell": {"a": 2.926, "b": 9.672, "c": 9.829}, "sites": [["Mg", "4c", 0, 0.1092, 0.25], ["Cr", "8f", 0, 0.3668, 0.0717], ["O", "4a", 0, 0, 0], ["O", "4c", 0, 0.4633, 0.25], ["O", "8f", 0, 0.2703, 0.6136]]}}, "values": {"volume_Å3_per_atom": 9.06, "density_g_per_cm3": 5.03, "formation_energy_eV_per_atom": -2.531, "band_gap_eV": 3.87, "least_direct_gap_eV": 4.1, "magnetic_order": "antiferromagnetic", "net_spin_moment_μB_per_formula_unit": 0.0, "largest_atomic_spin_moment_μB": 2.37}, "notes_on_the_results": {"notes": ["Relaxed MgCr₂O₄: space group Cmcm, 14 atoms in the primitive cell, 9.06 Å³ per atom, 5.03 g/cm³", "Neighbours: Mg has 8 O (2 at 2.01, 4 at 2.21 and 2 at 2.62 Å). Cr has 6 O at 1.93 to 2.00 Å [CrO₆ octahedron, angles 83 to 97°]. O1 has 4 Cr at 2.00 Å and 2 Mg at 2.62 Å. O2 has 2 Cr at 1.93 Å and 2 Mg at 2.01 Å. O3 has 3 Cr (2 at 1.96 and 1 at 1.99 Å) and 2 Mg at 2.21 Å. The shortest Mg–Mg distance is 2.82 Å, Cr–Cr 2.82 Å and Mg–Cr 2.94 Å.", "Formation energy: −2.531 eV per atom, from hcp Mg (space group P6_3/mmc), antiferromagnetic bcc Cr (space group Im-3m) and O₂ molecules.", "Magnetism: antiferromagnetic, with no net moment. Spins are opposed in all of the Cr–Cr pairs at 2.82 Å and in all at 2.84 Å. The pairs that O bridges at over 140° are Cr–O–Cr at 4.00 Å (180°), all parallel. The moments within atomic spheres, whose radii are about 0.4 of each atom's shortest bond and so grow with it, are Cr ±2.37, O2 ±0.03 μB. r²SCAN searched the magnetic orders from 14 collinear starts, and its best with opposed spins was then relaxed in HSEsol, as were parallel spins. In HSEsol it lies 74 meV per Cr below them. In r²SCAN itself, the best order with opposed spins lies 80 meV per Cr below parallel spins.", "r²SCAN had relaxed the crystal to 9.31 Å³ per atom.", "Band gap (HSEsol): 3.87 eV, indirect. The least direct gap is 4.10 eV. That is in the zone of the magnetic cell, which is twice as large as the crystal's primitive cell and folds its bands. On this structure r²SCAN's gap is 2.16 eV, and its least direct gap is 2.30 eV."]}, "run_times": {"this_calculation": ["r²SCAN single point, 19 runs: from 5 s (14 atoms, 48 k-points, spin-polarised, light settings) to 98 s (28 atoms, 160 k-points, spin-polarised) on 4 vCPUs, summing to 4.7 min.", "r²SCAN single point, 4 runs (spin-polarised): from 7 s (14 atoms, 324 k-points) to 11 s (28 atoms, 168 k-points) on 16 vCPUs, summing to 39 s.", "r²SCAN single point (28 atoms, 160 k-points, spin-polarised): 3 s on one H100 GPU.", "r²SCAN relaxation, 2 runs (spin-polarised, 6 steps): 58 s (28 atoms, 40 k-points) and 69 s (14 atoms, 80 k-points) on 4 vCPUs.", "r²SCAN relaxation, 2 runs (28 atoms, 40 k-points, spin-polarised, 6 steps): 8 to 9 s each on 16 vCPUs (AMD EPYC).", "HSEsol single point, 4 runs (spin-polarised): from 50 s (14 atoms, 40 k-points) to 5.8 min (28 atoms, 20 k-points) on 16 vCPUs, summing to 12 min.", "PBEsol+U single point, 2 runs (spin-polarised): 9 s (14 atoms, 24 k-points) and 13 s (28 atoms, 12 k-points) on 4 vCPUs (Intel Xeon).", "HSEsol relaxation, 2 runs (spin-polarised, 5 steps): 2.5 min (14 atoms, 40 k-points) and 9.4 min (28 atoms, 20 k-points) on 16 vCPUs (AMD EPYC).", "r²SCAN single point with band energies, 3 runs (28 atoms, 168 k-points, spin-polarised): from 12 s (bands at 20 k-points) to 33 s (bands at 109 k-points) on 16 vCPUs, summing to 59 s.", "HSEsol single point with band energies (28 atoms, 40 k-points, bands at 4 k-points, spin-polarised): 8.1 min on 16 vCPUs (Intel Xeon).", "Together these used 9.5 vCPU-hours and 3 s of an H100."]}}